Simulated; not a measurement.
{"formula": "BaVS3", "space_group": "Cmc2_1", "property": "orbital make-up of the electronic states", "method": {"name": "r²SCAN, with Löwdin's projections of the states", "program": "our DFT code", "known_error": "In our tests on 61 crystals, our DFT code and VASP agreed within 0.05 eV on a centre and 1 point on a share nine times in ten, but another choice of orbitals often changes a share by 10 to 60% of itself, and typically moves a centre by 0.1 eV, or by 0.3 for an early metal's d and 0.7 for a metal's p."}, "notes": ["Our DFT code projects the states on free atoms' orbitals, made orthogonal by Löwdin's method, and our own script averages over energy, so counts and shares are approximate.", "A shell's centre is the mean energy of the middle 80% of its filled states, over all its element's atoms, and its marks are the means around their 10% and 90% points. Its count includes its share of the bonds, so a formally empty shell has one too.", "Energies are from the valence-band top, and states are counted down to −17 eV. A shell may have gaps between its marks, so its centre is a mean and needn't be a level. Weight in a distant band can pull a mark far out, and the centre too.", "The shares of the highest filled and the lowest empty state are means over any states that are degenerate with them. Those within 0.3 eV can differ, since a flatter band nearby can outweigh that state.", "The rest of the states lies in shells that aren't named, such as most elements' outer s, or in no orbital, as between the atoms. Most metals' empty p shells aren't projected on, so their neighbours' counts and shares take in part of that weight.", "The empty d shell of Ba is projected on for the shares, and not for the counts.", "The d shell of Ba is wide enough to take in part of the neighbours' states, so its weight in the filled states can be too high.", "These states are calculated without spin–orbit coupling, which would split Ba 5p.", "The remaining notes are on the crystal's structure and ground state.", "r²SCAN can choose the wrong magnetic order, or give one to a crystal that really has none."], "caution": "The crystal's structure or ground state is in some doubt; see the notes after the results.", "values": {"filled_shells": {"Ba 5p": {"electrons_per_atom": 6.0, "centre_eV": -13.13, "lower_mark_eV": -13.8, "upper_mark_eV": -12.3}, "V 3d": {"electrons_per_atom": 3.7, "centre_eV": -2.63, "lower_mark_eV": null, "upper_mark_eV": -0.2}, "S 3p": {"electrons_per_atom": 4.8, "centre_eV": -2.88, "lower_mark_eV": -4.5, "upper_mark_eV": -1.2}}, "shares_within_0.3_eV_of_the_valence_band_top_percent": {"V 3d": 72, "S 3p": 23, "Ba 5d": 2, "the rest": 3}, "shares_within_0.3_eV_of_the_conduction_band_bottom_percent": {"V 3d": 66, "S 3p": 24, "Ba 5d": 5, "the rest": 5}, "shares_of_the_highest_filled_state_percent": {"V 3d": 74, "S 3p": 22, "Ba 5d": 2, "the rest": 2}, "shares_of_the_lowest_empty_state_percent": {"V 3d": 67, "S 3p": 23, "Ba 5d": 6, "the rest": 4}}, "structure": {"cell": {"a": 6.793, "b": 11.897, "c": 5.775}, "sites": [["Ba", "4a", 0, 0.165, 0], ["V", "4a", 0, 0.4596, 0.2996], ["S", "4a", 0, 0.3042, 0.4875], ["S", "8b", 0.2332, 0.4353, 1.0017]], "relaxed_in": "r²SCAN", "starting_structure": "a measured one from the Crystallography Open Database"}, "ground_state": {"method": "r²SCAN", "program": "our DFT code", "energy_above_hull_meV_per_atom": 15, "magnetic_order": "antiferromagnetic", "kind_of_order_is_decided_in_this_method": false}, "notes_on_the_results": {"notes": ["Part of V 3d lies far down, among the s bands, which pull its lower mark down to −6.1 eV, so that isn't given as a value.", "The highest energy at which Ba 5p holds most of the states is −12.83 eV, with no empty range between that and the next filled states.", "The remaining notes are on the crystal's structure and ground state.", "Its volume ends 7% larger than in the measured structure from which it began, which is beyond the usual error.", "The magnetic order is undecided, since the lowest states are too close to rank with confidence.", "The gap depends on the order: in r²SCAN and on the same k-points, another state, with a net moment of 1.0 μB per formula unit, has a gap that is 0.05 eV narrower.", "Without a U, the gap in r²SCAN of a compound with moments on an open d shell can be several times too narrow."]}, "run_times": {"this_property": ["Our DFT code, r²SCAN single point with density of states, 2 runs (20 atoms, 75 k-points, 400-point k-mesh for the density of states, spin-polarised): 65 s to 2.3 min each on 16 vCPUs (AMD EPYC).", "Of these, the runs added for the analysis of the shells used 37 vCPU-minutes.", "Of these, the runs added for the analysis of the band edges used 17 vCPU-minutes."]}}